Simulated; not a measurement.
{"formula": "Fe(NH3)2PO4", "space_group": "Pnma", "property": "electric field gradients and quadrupole couplings", "method": {"name": "r²SCAN+U (U = 2.5 eV on Fe)", "program": "dft", "known_error": "In our tests on 74 crystals, none a known magnet or with a U, 83 quadrupole couplings lay typically 10% from the measured ones, but small ones can be far off, and in four salts with nearly degenerate d orbitals Fe's Mössbauer splittings were mostly 1.6 to 3 times too large."}, "notes": ["The gradients are for atoms at rest. Vzz is the tensor's principal value of largest size. A coupling is the size of eQVzz/h, for the isotope's tabulated quadrupole moment Q (Stone, IAEA, INDC(NDS)-0833, 2021). A site's number counts its element's sites in the structure's order.", "The gradients are those of the magnetic state, whose order, uneven filling of the orbitals or slight distortion can give a site a gradient or an asymmetry that the structure's symmetry forbids. Where it makes a site's atoms differ, the largest is given. An NQR line leaves out the hyperfine field of that order, which would split it.", "Our tests had no ²H, and no ¹⁴N in a molecule. Where water or a CH₃, NH₃ or NH₄ group turns, a measured coupling is an average, and can be far smaller.", "The remaining notes are on the crystal's structure and ground state.", "In our tests on oxides, the gap in r²SCAN with a U missed measured ones by 0.5 eV on average, and was about as often too wide as too narrow.", "r²SCAN+U can choose the wrong magnetic order, or give one to a crystal that really has none."], "caution": "Some of these results are doubtful; see the notes after them.", "values": {"sites": {"Fe": {"Vzz_1e21_V_per_m2": -1.46, "asymmetry": 0.93}, "P": {"Vzz_1e21_V_per_m2": 0.35, "asymmetry": 0.36}, "O1": {"Vzz_1e21_V_per_m2": 9.54, "asymmetry": 0.2, "isotope": "17O", "quadrupole_coupling_size_MHz": 5.9, "highest_NQR_line_MHz": 1.76}, "O2": {"Vzz_1e21_V_per_m2": 9.02, "asymmetry": 0.29, "isotope": "17O", "quadrupole_coupling_size_MHz": 5.58, "highest_NQR_line_MHz": 1.65}, "O3": {"Vzz_1e21_V_per_m2": 9.48, "asymmetry": 0.16, "isotope": "17O", "quadrupole_coupling_size_MHz": 5.87, "highest_NQR_line_MHz": 1.75}, "N1": {"Vzz_1e21_V_per_m2": -5.46, "asymmetry": 0.06, "Vzz_axis": "at 70° to the line to its nearest atom, an H", "isotope": "14N", "quadrupole_coupling_size_MHz": 2.7, "highest_NQR_line_MHz": 2.06}, "N2": {"Vzz_1e21_V_per_m2": -5.6, "asymmetry": 0.15, "Vzz_axis": "at 69° to the line to its nearest atom, an H", "isotope": "14N", "quadrupole_coupling_size_MHz": 2.77, "highest_NQR_line_MHz": 2.18}, "H1": {"Vzz_1e21_V_per_m2": 3.5, "asymmetry": 0.06, "isotope": "2H", "quadrupole_coupling_size_MHz": 0.242, "highest_NQR_line_MHz": 0.185}, "H2": {"Vzz_1e21_V_per_m2": 3.21, "asymmetry": 0.11, "isotope": "2H", "quadrupole_coupling_size_MHz": 0.222, "highest_NQR_line_MHz": 0.173}, "H3": {"Vzz_1e21_V_per_m2": 3.48, "asymmetry": 0.07, "isotope": "2H", "quadrupole_coupling_size_MHz": 0.241, "highest_NQR_line_MHz": 0.185}, "H4": {"Vzz_1e21_V_per_m2": 3.51, "asymmetry": 0.07, "isotope": "2H", "quadrupole_coupling_size_MHz": 0.242, "highest_NQR_line_MHz": 0.186}}}, "structure": {"cell": {"a": 10.237, "b": 6.389, "c": 7.533}, "sites": [["Fe", "4c", 0.1561, 0.25, 0.0917], ["P", "4c", 0.3395, 0.25, 0.4597], ["O", "4c", 0.2173, 0.25, 0.3414], ["O", "4c", 0.4638, 0.25, 0.3425], ["O", "8d", 0.1619, 0.5592, 0.0842], ["N", "4c", 0.0993, 0.25, 0.814], ["N", "4c", 0.3517, 0.25, 0.9853], ["H", "4c", 0.1763, 0.25, 0.729], ["H", "4c", 0.4172, 0.25, 0.0875], ["H", "8d", 0.0437, 0.1211, 0.7908], ["H", "8d", 0.1353, 0.6212, 0.4081]], "relaxed_in": "r²SCAN+U (U = 2.5 eV on Fe)", "starting_structure": "a calculated one from the Materials Project"}, "ground_state": {"method": "r²SCAN+U", "program": "dft", "energy_above_hull_meV_per_atom": 0, "magnetic_order": "antiferromagnetic"}, "notes_on_the_results": {"notes": ["By Löwdin's projections, N1's p orbital along the axis of Vzz holds 1.71 electrons, and the two across it 1.35 each on average; N2's p orbital along the axis of Vzz holds 1.71 electrons, and the two across it 1.35 each on average. These counts move charge from anions to cations, so they compare only between sites with like neighbours, and to about 0.03 electron. In our tests such counts followed large changes of a gradient, but not always those of about 10%.", "Where the asymmetry is near 1, Vzz's sign and axis say little."]}, "run_times": {"this_property": ["r²SCAN+U single point with electric field gradients (112 atoms, 48 k-points, spin-polarised): 1.7 min on 16 vCPUs (AMD EPYC).", "r²SCAN+U single point (112 atoms, 48 k-points, spin-polarised): 2.8 min on 16 vCPUs (AMD EPYC).", "Together these used 71 vCPU-minutes."]}}